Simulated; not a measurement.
{"reaction": "SeI2 + NH3 → SeI(NH2) + HI", "what": "Exchange of I in selenium diiodide with NH3, in the gas", "ligands": {"NH2": "amido"}, "about": "Each species is calculated as one uncharged molecule in vacuum, in its lowest form found, whatever its form in a real solid, liquid or vapour. Molecules are chosen to fill series, and some have never been made.", "series": ["Exchange of I in MI2 with NH3, in the gas", "Exchange of X in SeX2 with NH3, in the gas"], "method": {"program": "The DFT code, in Gaussian basis sets, with all electrons and scalar relativity (X2C).", "structures": "Shapes, conformers and spins were searched with the learned potential OrbMol-v2. The lowest few of each spin were then relaxed in PBE0-D3(BJ), which also gave the harmonic vibrations. That used x2c-TZVPPall on C and H, and the energies' basis on other atoms.", "energies": "Single points on those structures, each with a search for lower electronic states, in x2c-TZVPPall (quadruple zeta from K on) with added diffuse functions, and with no counterpoise correction. Open shells are unrestricted, and so is a singlet where that lowers it. Each species has the spin that is lowest in ωB97M-V, which is the main method. ωB97M(2) is a double hybrid.", "CCSD(T)": "On restricted Hartree–Fock orbitals, in x2c-TZVPPall, plus MP2's change on going to x2c-QZVPPall with added diffuse functions. Hf to Hg instead have cc-pwCVTZ-PP and cc-pwCVQZ-PP, with core potentials. The valence is correlated, with any shells just under it, and the rest is frozen. It isn't extrapolated to a complete basis.", "thermal_terms": "An ideal gas at 1 bar, of rigid rotors with PBE0-D3(BJ)'s unscaled harmonic vibrations. The entropy of modes under about 100 cm⁻¹ is damped by Grimme's formula. Only one conformer counts, so entropies and free energies of floppy molecules are rough. All the methods share these terms, and the spin–orbit shift.", "charges_and_bond_orders": "Intrinsic charges and spin populations come from the DFT code's own form of intrinsic atomic orbitals, and bond orders are Wiberg–Mayer indices in similar orbitals.", "spin_orbit_coupling": "Its shift is that of self-consistent two-component PBE0, in a triple-zeta basis with spin–orbit core potentials on heavy atoms. A light degenerate radical has its first-order lowering instead, and a free F, Cl or Br atom has its hydride's shift plus that lowering (an atom's from the DFT code's built-in PBE atom)."}, "check_against_measurements": "This reaction counts as unchecked, as the check had too few cases like it. On 30 measured exchange enthalpies (nearly all the mean, per ligand, of replacing all of a centre's halides, methyls or hydrides with HF or water), ωB97M-V is off by a mean of 5 kJ/mol (11%), and passes the marks that were set beforehand.", "check_of_the_search": "Of 139 random reactions that were searched again, with 2.5 times the effort and other random starts, 0 of 263 species and 2 of 32 saddles came out over 4 kJ/mol lower. The largest fall in a barrier was 41 kJ/mol (13%). The reaction enthalpies moved by a mean of 0.1 kJ/mol (0.04%). That leaves out 1 whose repeat hadn't ended.", "products_less_reactants": {"enthalpy_at_298_K_kJ_per_mol": {"ωB97M-V": 62.7, "PBE0-D3(BJ)": 66.4, "r²SCAN-D4": 62.7, "ωB97M(2)": 64.3, "CCSD(T)": 66.0}, "agreement": "The 5 values agree on its sign. They span 4 kJ/mol, or 6% of ωB97M-V's.", "its_parts_kJ_per_mol": {"ωB97M-V electronic energy": 69.4, "spin–orbit shift": 2.9, "PBE0-D3(BJ) zero-point energy": -8.1, "heating to 298 K": -1.5}, "PBE0-D3(BJ)_entropy_at_298_K_J_per_mol_K": -2, "ωB97M-V_Gibbs_energy_at_1_bar_kJ_per_mol": {"298 K": 63, "500 K": 63, "700 K": 62}, "D3(BJ)_dispersion's_part_of_PBE0's_value_kJ_per_mol": 1.7}, "barrier": {"path": "One step, in the reactant's spin, in which one molecule of the co-reactant binds to the centre, and passes a hydrogen to the leaving ligand's donor atom. No other mechanism was searched, and one may be faster. Any complex of the two reactants isn't calculated here. Where a Lewis acid meets a base such as NH3 or H2O, the barrier from their complex can be higher by 100 kJ/mol or more.", "search": "It's the lowest found in 16 tries with the learned potential OrbMol-v2, refined in PBE0-D3(BJ). It was followed downhill to both sides in PBE0-D3(BJ) too.", "check_against_measurements": "This kind of step is unchecked, as the check had no such case. A check on 9 measured activation energies (of β-hydride elimination from alkyls of B, Al and Ga, and of the decay of SiH4, Si2H6 and GeH4) missed its marks, as only 5 gave a saddle in PBE0. With ωB97M-V added for such saddles, 9 of the same cases give one, and ωB97M-V is off by a mean of 10 kJ/mol (6.3%), and most on Si2H6, whose saddle lies under its products. Its changes between like molecules are 83% off, and too few are clear for a verdict.", "from_the_separate_reactants_to_the_saddle_without_tunnelling": {"enthalpy_at_298_K_kJ_per_mol": {"ωB97M-V": 67.6, "PBE0-D3(BJ)": 56.3, "r²SCAN-D4": 52.0, "ωB97M(2)": 66.1, "CCSD(T)": 68.0}, "agreement": "The 5 values agree on its sign. They span 16 kJ/mol, or 24% of ωB97M-V's.", "its_parts_kJ_per_mol": {"ωB97M-V electronic energy": 75.5, "spin–orbit shift": 3.1, "PBE0-D3(BJ) zero-point energy": -6.2, "heating to 298 K": -4.8}, "PBE0-D3(BJ)_entropy_at_298_K_J_per_mol_K": -149, "ωB97M-V_Gibbs_energy_at_1_bar_kJ_per_mol": {"298 K": 112, "500 K": 144, "700 K": 175}, "D3(BJ)_dispersion's_part_of_PBE0's_value_kJ_per_mol": -7.1}, "saddle_in_PBE0-D3(BJ)": {"imaginary_wavenumber_cm⁻¹": 358, "breaking": [{"bond": "N–H", "length_Å": 1.48, "order": 0.29}, {"bond": "Se–I", "length_Å": 3.616, "order": 0.06}], "forming": [{"bond": "I–H", "length_Å": 1.77, "order": 0.68}, {"bond": "Se–N", "length_Å": 1.861, "order": 0.93}], "moving_hydrogen's_intrinsic_charge_e": 0.15, "centre's_intrinsic_charge_e": 0.28, "atoms_Å": "Se 0.000 0.000 0.000; I -2.408 0.485 0.577; I 3.019 -0.963 -1.742; N -0.174 -0.590 -1.757; H 1.269 -0.837 -1.974; H -0.731 -1.434 -1.821; H -0.546 0.130 -2.365"}}, "rates": {"method": "Transition-state theory for this one path, with no tunnelling or recrossing, for a free precursor molecule in 100 Pa of the co-reactant. It's capped where the step or its reverse would outrun the collisions of hard spheres 5 Å across. Where the two bind by over about 90 kJ/mol, most of the precursor can be held as their complex, and reacts more slowly than this. It's the forward rate alone, in the high-pressure limit, so a small molecule at a reactor's pressure can be far slower, and a surface far faster. The rates aren't checked against measurements, and an error of 10 kJ/mol changes one 8-fold at 300 °C. The methods share their entropies, whose error can be tenfold too, and isn't in the spread.", "200 °C": {"log10_of_the_rate_per_s": {"ωB97M-V": -5.4, "PBE0-D3(BJ)": -4.2, "r²SCAN-D4": -3.7, "ωB97M(2)": -5.2, "CCSD(T)": -5.4}, "spread_across_methods_in_powers_of_ten": 1.8, "in_ωB97M-V": {"set_by": "the saddle", "ΔH_kJ_per_mol": 68, "log10_of_the_prefactor_of_exp(−ΔH/RT)_per_s": 2.1}}, "300 °C": {"log10_of_the_rate_per_s": {"ωB97M-V": -4.1, "PBE0-D3(BJ)": -3.0, "r²SCAN-D4": -2.6, "ωB97M(2)": -3.9, "CCSD(T)": -4.1}, "spread_across_methods_in_powers_of_ten": 1.5, "in_ωB97M-V": {"set_by": "the saddle", "ΔH_kJ_per_mol": 69, "log10_of_the_prefactor_of_exp(−ΔH/RT)_per_s": 2.2}}, "400 °C": {"log10_of_the_rate_per_s": {"ωB97M-V": -3.1, "PBE0-D3(BJ)": -2.2, "r²SCAN-D4": -1.9, "ωB97M(2)": -3.0, "CCSD(T)": -3.1}, "spread_across_methods_in_powers_of_ten": 1.2, "in_ωB97M-V": {"set_by": "the saddle", "ΔH_kJ_per_mol": 70, "log10_of_the_prefactor_of_exp(−ΔH/RT)_per_s": 2.3}}}, "species": [{"species": "SeI2", "name": "selenium diiodide", "formula": "I2Se", "spin": "singlet", "starts_relaxed": {"by the learned potential": 8, "by DFT, until clearly higher": 3}, "in_PBE0-D3(BJ)": {"bonds_to_the_centre": [{"ligand": "I", "count": 2, "distances_Å": {"Se–I": 2.501}, "bond_order": 1.0, "relaxed_force_constant_N_per_m": 180, "ligand's_intrinsic_charge_e": 0.0}], "angles_degrees": {"I–Se–I": [104]}, "centre's_charge_e": {"intrinsic": 0.0, "Bader": 0.03}, "dipole_moment_D": 0.1, "highest_filled_level_eV": -6.62, "orbital_gap_eV": 3.31, "zero_point_energy_kJ_per_mol": 3.5, "entropy_at_298_K_J_per_mol_K": 331, "strongest_harmonic_infrared_bands_[cm⁻¹,km/mol]": [[254, 13]], "atoms_Å": "Se 0.000 0.000 0.000; I -0.760 -0.463 2.337; I 2.059 -1.396 -0.257"}}, {"species": "NH3", "name": "ammonia", "formula": "H3N", "smiles": "N", "spin": "singlet"}, {"species": "SeI(NH2)", "name": "amidoiodoselenium", "formula": "H2INSe", "spin": "singlet", "starts_relaxed": {"by the learned potential": 24, "by DFT, until clearly higher": 3}, "in_PBE0-D3(BJ)": {"bonds_to_the_centre": [{"ligand": "I", "count": 1, "distances_Å": {"Se–I": 2.551}, "bond_order": 0.9, "relaxed_force_constant_N_per_m": 152, "ligand's_intrinsic_charge_e": -0.13}, {"ligand": "NH2", "count": 1, "distances_Å": {"Se–N": 1.797}, "bond_order": 1.06, "relaxed_force_constant_N_per_m": 314, "ligand's_intrinsic_charge_e": -0.14}], "angles_degrees": {"I–Se–N": [106]}, "centre's_charge_e": {"intrinsic": 0.27, "Bader": 0.46}, "dipole_moment_D": 1.82, "highest_filled_level_eV": -6.53, "orbital_gap_eV": 4.13, "zero_point_energy_kJ_per_mol": 72.0, "entropy_at_298_K_J_per_mol_K": 315, "strongest_harmonic_infrared_bands_[cm⁻¹,km/mol]": [[430, 22], [576, 285], [1590, 19], [3554, 23], [3666, 38]], "atoms_Å": "Se 0.000 0.000 0.000; I -1.683 0.084 -1.916; N 1.056 -1.418 -0.322; H 1.626 -1.335 -1.151; H 0.583 -2.309 -0.279"}}, {"species": "HI", "name": "hydrogen iodide", "formula": "HI", "smiles": "I", "spin": "singlet"}], "run_times": ["search over shapes, conformers and spins, with the learned potential OrbMol-v2, 4 runs (2 to 5 atoms): 10 to 16 s each on 4 vCPUs (AMD EPYC).", "PBE0-D3(BJ) relaxations and vibrations, in the DFT code, 4 runs (2 to 5 atoms): 7 to 166 s each on 4 vCPUs (AMD EPYC).", "single points in four functionals, with PBE0's charges and bond orders, in the DFT code, 5 runs (2 to 7 atoms): 8 to 188 s each on 4 vCPUs (AMD EPYC).", "PBE0 single points without and with spin–orbit coupling, in the DFT code, 5 runs (2 to 7 atoms): 3 to 16 s each on 4 vCPUs (AMD EPYC).", "CCSD(T) in a triple-zeta basis, and MP2 in a quadruple-zeta one, in the DFT code, 2 runs (3 to 5 atoms): 16 to 22 s each on 8 vCPUs (AMD EPYC).", "CCSD(T) in a triple-zeta basis, and MP2 in a quadruple-zeta one, in the DFT code, 2 runs (2 to 4 atoms): 3 s each on 4 vCPUs (AMD EPYC).", "search for the saddle point, with the learned potential OrbMol-v2 (7 atoms): 99 s on 4 vCPUs (AMD EPYC).", "PBE0-D3(BJ) saddle search and vibrations, in the DFT code (7 atoms): 760 s on 4 vCPUs (AMD EPYC).", "CCSD(T) in a triple-zeta basis, and MP2 in a quadruple-zeta one, in the DFT code (7 atoms): 51 s on 16 vCPUs (AMD EPYC)."]}